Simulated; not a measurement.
{"formula": "AgF", "space_group": "P2_1/m", "property": "plasma frequency and Fermi velocity", "method": {"name": "r²SCAN", "program": "The DFT code and BoltzTraP2 26.3.1", "known_error": "In our tests on 28 metals, its plasma frequencies missed the measured ones by 13% in the median and were mostly too high, most of all in the magnets Fe and FeSn, at 1.7 and 2.6 times the measured."}, "notes": ["BoltzTraP2 interpolated the bands from 2540 irreducible k-points. The sums over the Fermi surface are at 300 K, without spin–orbit coupling. The plasma frequency is Drude's, unscreened. All electrons are taken to have one mean free path λ, which isn't calculated. Correlations that make electrons heavier are left out.", "The remaining notes are on the crystal's structure and ground state.", "r²SCAN puts Cu's and Ag's filled d levels too high, so such a compound's gap is typically 1 to 2 eV too narrow, and can close."], "caution": "Some of these results are doubtful; see the notes after them.", "values": {"plasma_frequency_eV": 0.37, "rms_fermi_velocity_1e5_m_per_s": 1.69, "resistivity_times_mean_free_path_1e-16_ohm_m2": 748, "lowest_plasma_frequency_eV": 0.31, "highest_plasma_frequency_eV": 0.41, "resistivity_times_mean_free_path_along_best_axis_1e-16_ohm_m2": 553, "resistivity_times_mean_free_path_along_worst_axis_1e-16_ohm_m2": null}, "structure": {"cell": {"a": 3.719, "b": 3.173, "c": 4.933, "beta": 99.77}, "sites": [["Ag", "2e", 0.1971, 0.25, 0.2254], ["F", "2e", 0.2997, 0.25, 0.7292]], "relaxed_in": "r²SCAN", "starting_structure": "a calculated one from the Open Quantum Materials Database"}, "ground_state": {"method": "r²SCAN", "program": "dft", "energy_above_hull_meV_per_atom": 9, "magnetic_order": "none"}, "notes_on_the_results": {"notes": ["The plasma frequency is 0.41 eV along a, 0.38 along b and 0.31 normal to the ab plane, with a root mean square of 0.37. On their own k-mesh, these sums have 0.026 states per eV and atom at the Fermi level.", "The resistivity times λ is 553 × 10⁻¹⁶ Ω m² along a, 677 along b and 1400 normal to the ab plane, with a harmonic mean of 748. A product of over 999 isn't given as a value, since it is only rough, and the k-mesh's noise can make it far too low.", "In this method it has few carriers, whose number rests on a slight overlap of the bands, so these figures are only rough.", "The remaining notes are on the crystal's structure and ground state.", "The crystal lies 9 meV per atom above another structure of this formula, one from our own calculations in space group P6_3/mmc."]}, "run_times": {"this_property": ["r²SCAN single point with band energies, 3 runs (4 atoms, 756 k-points): from 12 s (bands at 348 k-points) to 14 s (bands at 320 k-points) on 4 vCPUs (AMD EPYC), summing to 38 s.", "r²SCAN single point with band energies, 3 runs (4 atoms, 756 k-points): from 8 s (bands at 1,270 k-points) to 10 s (bands at 960 k-points) on 16 vCPUs (AMD EPYC), summing to 27 s.", "BoltzTraP2, band interpolation and Boltzmann transport, 3 runs (4 atoms, 5 bands): from 4 s (348 irreducible k-points) to 35 s (2,540 irreducible k-points) on 4 vCPUs (AMD EPYC), summing to 46 s.", "Together these used 13 vCPU-minutes."]}}